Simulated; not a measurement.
{"formula": "VCr4Ga", "space_group": "C2/m", "property": "magnetocrystalline anisotropy and orbital moments", "method": {"name": "r²SCAN with spin–orbit coupling, in the projected form, by second variation, summed by tetrahedra, without the spins' canting", "program": "dft", "known_error": "On 20 ferromagnetic metals in our tests, given their measured structures and orders, it had the measured easy direction for 16 and the anisotropy constant within a factor of two for 10, but another order can reverse its sign. r²SCAN has no unique form for spins that can tilt. On 60 random magnets with small cells, in the DFT code but with smearing, older PAW data and coarser k-meshes, the spin–orbit part in its multicollinear form, which we trust less, differed from the projected form's by a median of 21%, and had the other sign for 6."}, "notes": ["The anisotropy is for 0 K, and includes the dipolar energy. We haven't tested the orbital moments against measurements.", "The remaining notes are on the crystal's structure and ground state.", "r²SCAN puts the magnetic metals Cr, Fe and Co too low in energy beside many of their compounds, so one that has been made can seem unstable, most of all where that element is among its competing phases.", "r²SCAN can give a metal moments that are too large, or that the real one lacks, and can choose the wrong order.", "r²SCAN's large moments on Cr made several metals' volumes over 5% too large in our tests."], "values": {"anisotropy_constant_MJ_per_m3": 0.081, "anisotropy_energy_meV_per_magnetic_atom": 0.0081, "easy_axis": "[−0.01 0 1]", "hard_axis": "[201]", "direction_is_clear_of_the_k_point_error": true, "orbital_moments_μB": {"spins along [−0.01 0 1]": {"V": -0.018, "Cr1": -0.011, "Cr2": -0.01}, "spins along b": {"V": -0.021, "Cr1": -0.011, "Cr2": -0.01}}}, "structure": {"cell": {"a": 9.458, "b": 3.022, "c": 5.914, "beta": 108.1}, "sites": [["V", "2a", 0, 0, 0], ["Cr", "4i", 0.3261, 0, 0.6689], ["Cr", "4i", 0.331, 0, 0.1597], ["Ga", "2c", 0, 0, 0.5]], "relaxed_in": "r²SCAN", "starting_structure": "a calculated one from the Alexandria database"}, "ground_state": {"method": "r²SCAN", "program": "dft", "energy_above_hull_meV_per_atom": 39, "magnetic_order": "antiferromagnetic"}, "notes_on_the_results": {"notes": ["In the calculated order, spins are opposed in all of the Cr2–Cr2 pairs at 2.53 Å and in all of the Cr1–Cr2 pairs at 2.54 Å. An element's sites are numbered as they come in the structure. The real crystal's pattern can be another.", "Spin–orbit coupling is added to the collinear state by second variation. In r²SCAN the spin moments within atomic spheres are V ±1.81, Cr1 ±2.53, Cr2 ±2.40, Ga ±0.07 μB. The magnetic atoms are taken to be those of V, Cr1 and Cr2.", "The easiest direction is [−0.01 0 1]. Spins along b cost 0.0081 meV per magnetic atom more, and along [201], the hardest, 0.0132. The barrier between the first two is K = 0.081 MJ/m³, to within about 0.003 from the k-points and how they are summed.", "In meV per magnetic atom, the energy along b less that along [−0.01 0 1] is made of +0.0062 from spin–orbit coupling in second variation with smearing, +0.0006 from removing the smearing and +0.0014 from the dipolar fields between the atoms (without a sample's shape). Half the change in each element's spin–orbit energy is V −0.0074, Cr +0.0158, Ga −0.0022. That splits what two elements cause together equally between them, and would add up to the first part if second order were exact.", "Orbital moments are means over a site's atoms, projected on orthogonalised (Löwdin) atomic orbitals, in second variation, and positive where parallel to the atom's spin.", "The dipolar part is summed over the spin density of the run without spin–orbit coupling. It leaves out each atom's field on itself, taking an atom to be all the points that lie nearest to it. With touching spheres as the atoms, it would be +0.0015 meV per magnetic atom, in place of +0.0014.", "In its projected form, r²SCAN sees the spin density only along the direction that is being tested, so a tilt of the spins away from that direction has no exchange field. Symmetry lets the spins cant when they lie along some of these directions. The projected form leaves out the energy of that canting, which can exceed the whole anisotropy, and reverse its sign.", "The finest k-mesh has 2,240 points. The directions' energies are summed on it by tetrahedra, which have no smearing but converge more slowly with the k-mesh. The density, the spin and orbital moments and the elements' shares have a Gaussian smearing of 0.1 eV. The PAW data and the cutoff, of 528 eV, are the defaults of the DFT code."]}, "run_times": {"this_property": ["r²SCAN single point (12 atoms, 280 k-points, spin-polarised): 18 s on 8 vCPUs (Intel Xeon).", "NumPy and SciPy, dipolar sum over the spin density: 3 s on 8 vCPUs (Intel Xeon).", "r²SCAN single point with force-theorem magnetic anisotropy, continued from the converged state (12 atoms, 280 k-points, 2,240-point k-mesh for the non-self-consistent bands, spin-polarised): 5.2 min on 8 vCPUs (Intel Xeon).", "Together these used 45 vCPU-minutes."]}}